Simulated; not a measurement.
{"formula": "Zr2MoB2", "space_group": "P4/mbm", "property": "relaxed structure and formation energy", "method": {"name": "r²SCAN", "program": "dft", "known_error": "On alloys and other crystals with few anions or none in our tests, it missed measured formation enthalpies by 0.05 eV per atom and volumes by 1.5% on average. Its competing phases and elements may have used any of our builds. Put on one zero, their energies agreed within 0.13 meV per atom in nine of ten, but about one magnetic run in fifty ended in another state."}, "notes": ["A learned potential took the relaxation's first steps, and DFT finished it. No distortion of lower symmetry was looked for, except any that an order of spins or orbitals brings, so the crystal may be unstable against one.", "The hull is built from a list of measured and predicted phases of these elements, in the same method. Most of those were relaxed by a learned potential and then loosely by DFT, which in a few left the potential's cell as it was.", "In our tests the cohesive energies of 22 transition metals missed by 0.4 eV per atom on average, and a compound carries its elements' errors in proportion.", "The states at the Fermi level are averaged over about 0.1 eV.", "The formation energy is relative to ω-Zr (lower in r²SCAN than its usual form), bcc Mo and α-rhombohedral B.", "Our list of phases has no other structure of this formula, so none was compared."], "structure": {"cell": {"a": 6.342, "c": 3.419}, "sites": [["Zr", "4g", 0.1852, 0.6852, 0], ["Mo", "2b", 0, 0, 0.5], ["B", "4h", 0.399, 0.899, 0.5]], "relaxed_in": "r²SCAN", "before_relaxation": {"source": "a calculated one from the Alexandria database", "space_group": "P4/mbm", "cell": {"a": 6.356, "c": 3.434}, "sites": [["Zr", "4g", 0.1845, 0.6845, 0], ["Mo", "2b", 0, 0, 0.5], ["B", "4h", 0.3987, 0.8987, 0.5]]}}, "values": {"formation_energy_eV_per_atom": -0.607, "energy_above_hull_meV_per_atom": 70, "cohesive_energy_eV_per_atom": 6.49, "band_gap_eV": 0.0, "states_at_fermi_level_per_eV_per_atom": 0.52, "unenhanced_sommerfeld_coefficient_mJ_per_K2_per_mol_of_atoms": 1.23, "density_g_per_cm3": 7.25, "volume_Å3_per_atom": 13.75, "magnetic_order": "none", "dimensions_of_bonding": 3, "is_polar": false, "nearest_neighbours_Å": {"B–B": 1.81, "Zr–B": 2.55, "Mo–B": 2.61}, "neighbours": {"Zr": "6 B (4 at 2.55 and 2 at 2.57 Å), 4 Mo at 2.88 Å and 7 Zr (4 at 3.28, 1 at 3.32 and 2 at 3.42 Å)", "Mo": "4 B at 2.61 Å and 8 Zr at 2.88 Å", "B": "1 B at 1.81 Å, 6 Zr (4 at 2.55 and 2 at 2.57 Å) and 2 Mo at 2.61 Å"}, "shortest_distances_of_other_pairs_Å": {"Mo–Mo": 3.42}, "lowest_mixture_of_other_formulas": [{"formula": "ZrB2", "space_group": "P6/mmm", "share_of_atoms": 0.6, "formation_energy_eV_per_atom": -1.063, "structure_is_from": "the Materials Project"}, {"formula": "ZrMo2", "space_group": "Fd-3m", "share_of_atoms": 0.3, "formation_energy_eV_per_atom": -0.13, "structure_is_from": "the Materials Project"}, {"formula": "Zr", "share_of_atoms": 0.1}], "energy_above_that_mixture_meV_per_atom": 70}, "notes_on_the_results": {"notes": ["No lower state came from starting with parallel or opposed spins."]}, "run_times": {"relaxation_and_ground_state": ["The learned potential PET-MAD, first guess at the structure, which DFT may not use (10 atoms): 12 s on 4 vCPUs (AMD EPYC).", "r²SCAN single point, 11 runs: from 7 s (10 atoms, 224 k-points, light settings) to 26 s (20 atoms, 128 k-points, spin-polarised, light settings) on 4 vCPUs (AMD EPYC), summing to 2.4 min.", "r²SCAN single point, 2 runs (20 atoms, spin-polarised, light settings): 10 s (112 k-points) and 12 s (5×5×5 k-mesh) on 16 vCPUs (AMD EPYC).", "r²SCAN relaxation (10 atoms, 252 k-points, 6 steps): 14 s on 4 vCPUs (AMD EPYC).", "r²SCAN single point with band energies (10 atoms, 288 k-points, bands at 165 k-points): 7 s on 16 vCPUs (AMD EPYC).", "Together these used 19 vCPU-minutes."]}}